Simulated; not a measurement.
{"formula": "Gd2TiO5", "space_group": "P2_1/c", "property": "Mössbauer parameters", "of": {"nucleus": "155Gd"}, "method": {"name": "r²SCAN", "program": "dft", "known_error": "In our tests its isomer shifts missed 17 measured ones by 0.02 mm/s on average, of a range of 0.7."}, "notes": ["The parameters are for atoms at rest. Velocities are for the γ ray of 86.5 keV. The coupling is eQVzz, for the ground level's tabulated quadrupole moment Q of +1270 mb (Stone, IAEA, INDC(NDS)-0833, 2021). A site's number counts its element's sites in the structure's order.", "The isomer shift is against a source in SmPd₃, from the density at the nucleus by a straight line that is fitted to the measured shifts of 17 sites. Thirteen of those sites are in closely related silicides, and none is in an oxide. In our tests on three metals, Vzz was 0.4 to 1.6 times the measured one.", "Spin–orbit coupling is left out, which can move the gradients at and beside Gd. In our tests it moved some heavy elements' by next to nothing, and Bi's in Bi₂Se₃ by over half.", "The gradients are those of the magnetic state, whose order, uneven filling of the orbitals or slight distortion can give a site a gradient or an asymmetry that the structure's symmetry forbids.", "Where the asymmetry is near 1, the signs and Vzz's axis say little.", "The remaining notes are on the crystal's structure and ground state.", "In a wide-gap oxide of Ti, V, Nb, Ta, Mo or W, the gap in r²SCAN is typically 0 to 15% below the measured edge of absorption, by our tests.", "r²SCAN can choose the wrong magnetic order, or give one to a crystal that really has none."], "caution": "The crystal's structure or ground state is in some doubt; see the notes after the results.", "structure": {"cell": {"a": 9.495, "b": 7.067, "c": 6.915, "beta": 97.55}, "sites": [["Gd", "4e", 0.0316, 0.1194, 0.228], ["Gd", "4e", 0.349, 0.1442, -0.0283], ["Ti", "4e", 0.2992, 0.6027, -0.0266], ["O", "4e", 0.107, 0.6439, 0.9639], ["O", "4e", 0.1035, 0.1198, 0.9135], ["O", "4e", 0.2803, 0.0711, 0.2724], ["O", "4e", 0.3605, 0.0697, 0.6531], ["O", "4e", 0.4042, 0.6815, 0.4822]], "relaxed_in": "r²SCAN", "starting_structure": "a calculated one from the Materials Project"}, "values": {"sites": {"Gd1": {"isomer_shift_mm_per_s": 0.56, "quadrupole_coupling_mm_per_s": -9.58, "Vzz_1e21_V_per_m2": -21.8, "asymmetry": 0.38, "Vzz_axis": "at 16° to its shortest bond (to O)"}, "Gd2": {"isomer_shift_mm_per_s": 0.53, "quadrupole_coupling_mm_per_s": -4.26, "Vzz_1e21_V_per_m2": -9.69, "asymmetry": 0.81, "Vzz_axis": "at 24° to its shortest bond (to O)"}}, "mean_isomer_shift_mm_per_s": 0.54}, "ground_state": {"method": "r²SCAN", "program": "dft", "energy_above_hull_meV_per_atom": 48, "magnetic_order": "antiferromagnetic", "kind_of_order_is_decided_in_this_method": false}, "notes_on_the_results": {"notes": ["No hyperfine field is given, since in our tests at Eu and Gd its contact part was 3 to 8 times the whole measured field.", "The remaining notes are on the crystal's structure and ground state.", "The crystal's relaxation moved far from the starting structure.", "The crystal lies 48 meV per atom above another structure of this formula, one from the Materials Project in space group Pnma.", "The magnetic order is undecided, since the lowest states are too close to rank with confidence."]}, "run_times": {"this_property": ["r²SCAN single point with electric field gradients (32 atoms, 90 k-points, spin-polarised): 77 s on 16 vCPUs (AMD EPYC)."]}}